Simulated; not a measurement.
{"formula": "Y2MgMnO6", "space_group": "P2_1/c", "property": "band gap and magnetic moments under pressure", "method": {"name": "r²SCAN+U (U = 1.7 eV on Mn), from cells of slightly less and more volume with the shape and atoms relaxed, at 0 K", "program": "dft", "known_error": "In our tests of r²SCAN on nine mostly stiff crystals without moments, the gap's dE/d ln V was on average 1.0 eV from the measured one and its dE/dP 7 meV per GPa, though a soft crystal's error per GPa can be many times that, and those tests say nothing of a magnet's slopes."}, "notes": ["The remaining notes are on the crystal's structure and ground state.", "In our tests on oxides, the gap in r²SCAN with a U missed measured ones by 0.5 eV on average, and was about as often too wide as too narrow.", "r²SCAN+U can choose the wrong magnetic order, or give one to a crystal that really has none."], "caution": "The crystal's structure or ground state is in some doubt; see the notes after the results.", "values": {"gap_slope_with_pressure_meV_per_GPa": 30.8, "gap_slope_with_log_volume_eV": -5.57, "least_direct_gap_slope_with_log_volume_eV": -4.18, "log_moment_slope_with_log_volume": 0.38, "hydrostatic_bulk_modulus_GPa": 181}, "structure": {"cell": {"a": 5.242, "b": 5.521, "c": 9.165, "beta": 124.85}, "sites": [["Y", "4e", 0.2319, 0.0665, 0.7488], ["Mg", "2a", 0, 0, 0], ["Mn", "2d", 0.5, 0, 0.5], ["O", "4e", 0.1545, 0.1888, 0.4489], ["O", "4e", 0.2595, 0.7093, 0.444], ["O", "4e", 0.3629, 0.0355, 0.2594]], "relaxed_in": "r²SCAN+U (U = 1.7 eV on Mn)", "starting_structure": "a calculated one from the Alexandria database"}, "ground_state": {"method": "r²SCAN+U", "program": "dft", "energy_above_hull_meV_per_atom": 0, "band_gap_eV": 2.93, "magnetic_order": "ferromagnetic", "kind_of_order_is_decided_in_this_method": false}, "notes_on_the_results": {"notes": ["With 2% less and more volume (steps of 0.02 in ln V), and the shape and atoms relaxed, in the same magnetic order, the pressure changes by +3.77 and −3.45 GPa, which is a bulk modulus of 181 GPa. Each 1% of volume changes a by 0.32%, b by 0.33% and c by 0.35%, and the angles too.", "The r²SCAN+U gap changes by +112 meV when squeezed and by −111 meV when stretched, so dE/d ln V is −5.57 eV and dE/dP is 30.8 meV per GPa.", "The least direct gap changes by +83 meV when squeezed and by −84 meV when stretched, so its dE/d ln V is −4.18 eV and its dE/dP is 23.1 meV per GPa.", "The integral of the spin density's size, which is 0.34 μB per atom, changes by −0.74% when squeezed and by +0.80% when stretched, so d ln m/d ln V is 0.38. The net moment doesn't change.", "The remaining notes are on the crystal's structure and ground state.", "The magnetic order is undecided, since the lowest states are too close to rank with confidence.", "The gap depends on the order: in r²SCAN+U and on the same k-points, another state, with opposed spins and no net moment, has a gap that is 0.16 eV wider."]}, "run_times": {"this_property": ["r²SCAN+U relaxation in a fixed cell, 9 runs (20 atoms, 200 k-points, spin-polarised): from 23 s (1 step) to 45 s (4 steps) on 16 vCPUs (AMD EPYC), summing to 5.3 min.", "r²SCAN+U single point with band energies, 3 runs (20 atoms, 200 k-points, spin-polarised): from 21 s to 32 s (both of those: bands at 57 k-points) on 16 vCPUs (AMD EPYC), summing to 79 s.", "Together these used 1.8 vCPU-hours."]}}